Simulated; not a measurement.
{"formula": "Ba3MgTa2O9", "space_group": "P-3m1", "property": "point defect", "of": {"defect": "W on Ta's site"}, "method": {"name": "HSE06 supercell at one k-point, with the atoms held where r²SCAN left them after a search in PBEsol, and corrected for its size", "program": "VASP 6.6.1, with our DFT code for the band gap and the permittivities, and pydefect 0.10.1 for the correction"}, "notes": ["Charges from +1 to −3 were calculated, in a supercell of 90 atoms whose images lie 10.0 Å apart. There, at one mean-value k-point, away from Γ, VASP relaxed 21 defect structures with PBEsol, and then, with r²SCAN, the best at each charge that the defect held. A relaxation stops, often at its first step in the second functional, once it is predicted to gain under 4 meV more in the first or 8 meV in the second, and that gain is counted. One that runs out of steps may have up to 50 meV left. The size correction (after Kumagai and Oba) uses a static permittivity of 23 to 30 by axis.", "Where W has a partly filled d or f shell, its levels are less sure, since its structures and spins come from semilocal functionals, and a hybrid too can misplace such a shell.", "Each charge's spin was chosen at a k-point that splits degenerate levels, and in PBEsol unless another came close there, so a higher one may be the true one. Only the nearest neighbours are listed, so longer bonds may be left out.", "In such a compound of Ta, HSE06's gap may be too wide as well as too narrow, and the levels' depths err with it.", "The remaining notes are on the crystal's structure and ground state.", "In a wide-gap oxide of Ti, V, Nb, Ta, Mo or W, the gap in r²SCAN is typically 0 to 15% below the measured edge of absorption, by our tests."], "structure": {"cell": {"a": 5.781, "c": 7.103}, "sites": [["Ba", "1a", 0, 0, 0], ["Ba", "2d", "1/3", "2/3", 0.3363], ["Mg", "1b", 0, 0, 0.5], ["Ta", "2d", "1/3", "2/3", 0.823], ["O", "3e", 0.5, 0, 0], ["O", "6i", 0.1719, 0.8281, 0.6752]], "relaxed_in": "r²SCAN", "starting_structure": "a measured one from the Crystallography Open Database"}, "values": {"host_band_gap_eV": 4.86, "stable_charges": [1, 0, -1, -2], "transition_levels": [{"charges": "+1/0", "above_valence_band_eV": 3.57, "below_conduction_band_eV": 1.29}, {"charges": "0/-1", "above_valence_band_eV": 4.09, "below_conduction_band_eV": 0.76}, {"charges": "-1/-2", "above_valence_band_eV": 4.5, "below_conduction_band_eV": 0.35}]}, "ground_state": {"method": "r²SCAN", "program": "our DFT code", "energy_above_hull_meV_per_atom": 0, "magnetic_order": "none"}, "notes_on_the_results": {"notes": ["VASP then ran HSE06 on five of the defect's structures and on the perfect cell, with the atoms held. Those are the states that were stable in r²SCAN or might become so, with any other spin that lay lowest in PBEsol but that neither of the two could hold, and the hybrid hasn't tested any other charge. The valence-band top is the perfect cell's highest level, moved by r²SCAN's step from its k-point to the true top, and the gap of 4.9 eV is HSE06's by our DFT code. These values leave out spin–orbit coupling, which narrows the ground state's gap by 0.09 eV.", "As the Fermi level rises through the gap, the defect's charge goes from +1 to 0, then −1, then −2. (+1/0) lies 3.57 eV above the valence-band top and 1.29 eV below the conduction-band bottom. (0/−1) lies 4.09 eV above the valence-band top and 0.76 eV below the conduction-band bottom. (−1/−2) lies 4.50 eV above the valence-band top and 0.35 eV below the conduction-band bottom.", "Counting from the valence-band top, the study from r²SCAN's energies, in the same gap, has (+1/0) at 3.76 eV; (0/−1) at 4.16 eV; (−1/−2) at 4.48 eV.", "At a charge of +1, it has 6 O at 1.88 to 2.01 Å, where Ta had 6 O at 1.93 to 2.09 Å. At a charge of 0, with one unpaired electron and 80% of the atoms' spin on one W, it has 6 O at 1.87 to 2.09 Å, where Ta had 6 O at 1.93 to 2.09 Å. At a charge of −1, with two unpaired electrons and 83% of the atoms' spin on one W, it has 6 O at 1.96 to 2.11 Å, where Ta had 6 O at 1.93 to 2.09 Å. At a charge of −2, with three unpaired electrons and 79% of the atoms' spin on one W, it has 6 O at 2.04 to 2.13 Å, where Ta had 6 O at 1.93 to 2.09 Å.", "In HSE06 some of the charge is in a band at a charge of −3, so that state is left out."], "on_the_method": {"known_error": "Twenty donors' levels were 0.13 eV from measured ones on average, but the eight deeper than 0.1 eV were 0.3 off and the worst 1.2."}}, "run_times": {"this_property": ["Our DFT code, r²SCAN single point (15 atoms, 4×4×4 k-mesh): 9 s on 4 vCPUs (AMD EPYC).", "Our DFT code, HSE06 single point with band energies (15 atoms, 36 k-points, bands at 1 k-point): 26 s on 16 vCPUs (AMD EPYC).", "Our DFT code, r²SCAN single point with band energies (15 atoms, 100 k-points, bands at 4 k-points): 12 s on 4 vCPUs (AMD EPYC).", "Our DFT code, r²SCAN DFPT Γ-point phonons, permittivity and Born charges with their ground state (15 atoms, 4×4×4 k-mesh, further k-points of its own for the field's response): 30 s on 16 vCPUs (AMD EPYC).", "pydefect, finite-size charge corrections, 28 runs: 2 to 4 s each on 4 vCPUs, summing to 72 s.", "Its runs, timed or not, include those on the perfect crystal, and the semilocal search for the defect's structures."]}}